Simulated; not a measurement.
{"formula": "V2RhPt8", "space_group": "C2/m", "property": "relaxed structure and formation energy", "method": {"name": "r²SCAN", "program": "our DFT code", "known_error": "On magnetic metals in our tests, it missed measured formation enthalpies by 0.08 eV per atom and volumes by 2% on average. Its competing phases and elements may have used any of our builds. Put on one zero, their energies agreed within 0.13 meV per atom in nine of ten, but about one magnetic run in fifty ended in another state."}, "notes": ["A learned potential took the relaxation's first steps, and DFT finished it. No distortion of lower symmetry was looked for, except any that an order of spins or orbitals brings, so the crystal may be unstable against one.", "The values with spin–orbit coupling rest on a further run, with no atom moved and the spins started along c. All the others leave it out. In our tests on six compounds, our DFT code and VASP differed by 0.01 eV per atom on average in the coupling's effect on the formation energy.", "The hull is built from a list of measured and predicted phases of these elements, in the same method. Most of those were relaxed by a learned potential and then loosely by DFT, which in a few left the potential's cell as it was.", "In our tests the cohesive energies of 22 transition metals missed by 0.4 eV per atom on average, and a compound carries its elements' errors in proportion.", "The states at the Fermi level are averaged over about 0.1 eV.", "A label such as Pt1 counts that element's sites, in the structure's order.", "The formation energy is relative to bcc V, fcc Rh and fcc Pt.", "Our list of phases has no other structure of this formula, so none was compared.", "r²SCAN can give a metal moments that are too large, or that the real one lacks, and can choose the wrong order."], "structure": {"cell": {"a": 14.013, "b": 3.882, "c": 6.202, "beta": 105.76}, "sites": [["V", "4i", 0.2751, 0, 0.3542], ["Rh", "2a", 0, 0, 0], ["Pt", "4i", 0.0981, 0, 0.4563], ["Pt", "4i", 0.182, 0, 0.9133], ["Pt", "4i", 0.3559, 0, 0.7962], ["Pt", "4i", 0.4517, 0, 0.2693]], "relaxed_in": "r²SCAN", "before_relaxation": {"source": "a calculated one from the Alexandria database", "space_group": "C2/m", "cell": {"a": 14.094, "b": 3.904, "c": 6.272, "beta": 106.16}, "sites": [["V", "4i", 0.2774, 0, 0.3474], ["Rh", "2a", 0, 0, 0], ["Pt", "4i", 0.0995, 0, 0.4581], ["Pt", "4i", 0.1825, 0, 0.9116], ["Pt", "4i", 0.3539, 0, 0.7919], ["Pt", "4i", 0.4526, 0, 0.2682]]}}, "values": {"formation_energy_eV_per_atom": -0.37, "energy_above_hull_meV_per_atom": 45, "cohesive_energy_eV_per_atom": 5.85, "band_gap_eV": 0.0, "states_at_fermi_level_per_eV_per_atom": 0.94, "unenhanced_sommerfeld_coefficient_mJ_per_K2_per_mol_of_atoms": 2.22, "density_g_per_cm3": 18.06, "volume_Å3_per_atom": 14.76, "magnetic_order": "ferromagnetic", "kind_of_order_is_decided_in_this_method": true, "net_moment_μB_per_formula_unit": 1.61, "formation_energy_with_spin_orbit_eV_per_atom": -0.359, "band_gap_with_spin_orbit_eV": 0.0, "states_at_fermi_level_with_spin_orbit_per_eV_per_atom": 0.93, "dimensions_of_bonding": 3, "is_polar": false, "nearest_neighbours_Å": {"V–Pt": 2.66, "Rh–Pt": 2.75}, "neighbours": {"V": "10 Pt at 2.66 to 2.72 Å and 2 V at 2.87 Å [cuboctahedron]", "Rh": "12 Pt at 2.75 to 2.84 Å [cuboctahedron]", "Pt1": "3 V (2 at 2.68 and 1 at 2.72 Å), 8 Pt at 2.68 to 2.94 Å and 1 Rh at 2.79 Å [cuboctahedron]", "Pt2": "3 V (1 at 2.69 and 2 at 2.72 Å), 8 Pt at 2.72 to 2.80 Å and 1 Rh at 2.75 Å [cuboctahedron]", "Pt3": "3 V (2 at 2.66 and 1 at 2.67 Å), 7 Pt at 2.68 to 2.88 Å and 2 Rh at 2.84 Å [cuboctahedron]", "Pt4": "1 V at 2.67 Å, 9 Pt at 2.72 to 2.88 Å and 2 Rh at 2.76 Å [cuboctahedron]"}, "shortest_distances_of_other_pairs_Å": {"Rh–Rh": 3.88, "V–Rh": 3.88}, "lowest_mixture_of_other_formulas": [{"formula": "VPt5", "space_group": "Cmmm", "share_of_atoms": 0.477, "formation_energy_eV_per_atom": -0.39, "structure_is_from": "Alexandria"}, {"formula": "VPt3", "space_group": "Pm-3m", "share_of_atoms": 0.318, "formation_energy_eV_per_atom": -0.524, "structure_is_from": "the Materials Project"}, {"formula": "VRh4Pt4", "space_group": "I4/mmm", "share_of_atoms": 0.204, "formation_energy_eV_per_atom": -0.308, "structure_is_from": "our own calculations"}], "energy_above_that_mixture_meV_per_atom": 45}, "run_times": {"relaxation_and_ground_state": ["The learned potential PET-OMat, first guess at the structure, which DFT may not use (11 atoms): 7 s on 4 vCPUs (Intel Xeon).", "Our DFT code, r²SCAN single point, 2 runs (11 atoms): 16 s (336 k-points, light settings) and 18 s (72 k-points, spin-polarised) on 4 vCPUs (AMD EPYC).", "Our DFT code, r²SCAN single point, 23 runs: from 12 s (11 atoms, 360 k-points, spin-polarised, light settings) to 2.4 min (44 atoms, 160 k-points, spin-polarised) on 16 vCPUs, summing to 15 min.", "Our DFT code, r²SCAN relaxation, 3 runs: from 30 s (11 atoms, 240 k-points, spin-polarised, 6 steps) to 69 s (11 atoms, 240 k-points, 7 steps) on 16 vCPUs, summing to 2.5 min.", "Our DFT code, r²SCAN relaxation (22 atoms, 120 k-points, spin-polarised, 7 steps): 11 min on 16 vCPUs (Intel Xeon).", "Our DFT code, r²SCAN single point with band energies (11 atoms, 640 k-points, bands at 404 k-points, spin-polarised): 40 s on 16 vCPUs (AMD EPYC).", "Our DFT code, r²SCAN single point with density of states (11 atoms, 135 k-points, 1,080-point k-mesh for the density of states, spin-polarised): 22 s on 16 vCPUs (AMD EPYC).", "Our DFT code, r²SCAN+SOC single point with density of states (11 atoms, 135 k-points, 1,080-point k-mesh for the density of states): 67 s on 16 vCPUs (AMD EPYC).", "Together these used 8.1 vCPU-hours."]}}